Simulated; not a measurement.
{"formula": "CuIn2PSe2", "space_group": "I-4m2", "property": "vacancy", "of": {"defect": "In vacancy", "charge": 0}, "method": {"name": "r²SCAN+rVV10 supercell, relaxed in a fixed cell", "program": "dft", "known_error": "In 25 pure metals the vacancy's energy was 0.3 eV from the measured one on average and up to 1.1 eV off, and five vacancies other than O's in compounds with a gap were 0.2 to 1.1 eV too low; no alloy or metallic compound was checked, and of magnetic compounds only two oxides, whose O vacancies were 0.3 and 0.9 eV too high."}, "notes": ["Only the neutral defect was calculated, though in a crystal with a gap a charged one may cost less.", "The remaining notes are on the crystal's structure and ground state.", "r²SCAN+rVV10 puts Cu's and Ag's filled d levels too high, so such a compound's gap is typically 0.6 to 1.1 eV too narrow, and can close."], "values": {"formation_energy_with_its_atom_put_in_its_element_eV": null, "element_as": null, "change_of_net_moment_muB": null}, "structure": {"cell": {"a": 4.131, "c": 17.335}, "sites": [["Cu", "2a", 0, 0, 0], ["In", "4e", 0, 0, 0.3352], ["P", "2c", 0, 0.5, 0.25], ["Se", "4f", 0, 0.5, 0.5722]], "relaxed_in": "r²SCAN+rVV10", "starting_structure": "a calculated one, made by putting other elements into a structure from the Materials Project or the Crystallography Open Database and relaxing it with the learned potential PET-OMat"}, "ground_state": {"method": "r²SCAN+rVV10", "program": "dft", "energy_above_hull_meV_per_atom": 12, "magnetic_order": "none"}, "notes_on_the_results": {"notes": ["Its energy isn't settled. The electrons or holes that it frees crowd the bands of so small a supercell, which can make its energy far too high. In a supercell of 60 atoms that repeats every 10.9 Å, the calculation gave 2.37 eV for the vacancy, against fcc In (space group Fm-3m). That is after 0.58 eV was taken off, by an estimate, for electrons or holes that crowd the bands. A lone vacancy's energy in this crystal may be very different, so nothing here counts as a value. A learned potential (PET-OMat) gave DFT its first guess."]}, "run_times": {"this_property": ["The learned potential PET-OMat, relaxations of a supercell with a vacancy (59 atoms, 1 defect position): 43 s on 16 vCPUs (AMD EPYC).", "r²SCAN+rVV10 relaxation in a fixed cell, 5 runs (8 k-points): from 52 s (59 atoms, 6 steps) to 3.0 min (59 atoms, spin-polarised, 4 steps) on 16 vCPUs (Intel Xeon), summing to 7.7 min.", "r²SCAN+rVV10 single point, 7 runs (59 atoms, spin-polarised): from 31 s (8 k-points) to 5.8 min (30 k-points) on 16 vCPUs, summing to 18 min.", "r²SCAN+rVV10 single point, 2 runs (6 atoms): 10 s (80 k-points) and 40 s (300 k-points) on 4 vCPUs (Intel Xeon).", "Together these used 7.0 vCPU-hours.", "Its runs, timed or not, include those on the perfect crystal, but not any shared ones behind its element's energy."]}}